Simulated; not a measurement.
{"formula": "SO3", "space_group": "P2_1/c", "property": "core-level binding energy in X-ray photoemission", "of": {"line": "S 2p3/2"}, "method": {"name": "HSE06 without the valence electrons' spin–orbit coupling, with a core electron taken out of one atom in a supercell of 64 atoms, and the valence electrons relaxed (ΔSCF)", "program": "dft", "known_error": "In our tests without moments, this calculation in HSE06 missed 25 measured lines of B to Ti by 0.45 eV on average, mostly on the low side."}, "notes": ["The hole leaves the supercell charged. The DFT code adds 0.89 eV for its periodic images, with the electrons' permittivity of 2.3 to 2.7 that it gives in r²SCAN.", "Counted from the valence band's top, an energy tells as much of that top as of the atom's charge, and a spectrum that is counted from the Fermi level would lie higher.", "The energies are the calculation's own, with no measured line to set their scale. In the supercell, the DFT code's search for a lower state of the electrons was off. Satellites, vibrations and surfaces are left out.", "The remaining notes are on the crystal's structure and ground state.", "The gap in r²SCAN+rVV10 is typically 20 to 30% too narrow, by our tests."], "structure": {"cell": {"a": 6.062, "b": 4.03, "c": 8.849, "beta": 109.94}, "sites": [["S", "4e", 0.1807, 0.0239, 0.295], ["O", "4e", 0.0029, 0.2269, 0.6645], ["O", "4e", 0.2868, 0.196, 0.4403], ["O", "4e", 0.2977, 0.6473, 0.7059]], "relaxed_in": "r²SCAN+rVV10", "starting_structure": "a measured one from the Crystallography Open Database"}, "values": {"binding_energy_from_the_valence_band_top_eV": 165.35, "counted_from": "the valence band's top"}, "ground_state": {"method": "r²SCAN+rVV10", "program": "dft", "energy_above_hull_meV_per_atom": 0, "magnetic_order": "none"}, "notes_on_the_results": {"notes": ["The same calculation in plain r²SCAN gives 168.04 eV. Part of that difference is the core's own, and alike in all of the element's crystals.", "The energies include +0.07 eV, by which a finer search of the k-points moves their zero in the ground state's own functional.", "The remaining notes are on the crystal's structure and ground state.", "Its volume ends 8% smaller than in the measured structure from which it began. The calculation leaves out thermal and zero-point expansion."]}, "run_times": {"this_property": ["HSE06 single point (16 atoms, 20 k-points): 11 s on 16 vCPUs (AMD EPYC).", "r²SCAN DFPT permittivity and Born charges with their ground state (16 atoms, 50 k-points, 50-point k-mesh for the density and further k-points of its own for the field's response): 6 s on 16 vCPUs (AMD EPYC).", "pydefect, image-charge correction: 1 s on 4 vCPUs (AMD EPYC).", "HSE06 ΔSCF core-level binding energy from a ground state and a spin-polarised core-hole run (64 atoms, 5 k-points): 9.5 min on 16 vCPUs (AMD EPYC).", "r²SCAN+rVV10 single point (16 atoms, 20 k-points): 6 s on 4 vCPUs (AMD EPYC).", "r²SCAN single point (16 atoms, 20 k-points): 6 s on 4 vCPUs (AMD EPYC).", "r²SCAN ΔSCF core-level binding energy from a ground state and a spin-polarised core-hole run (64 atoms, 5 k-points): 46 s on 16 vCPUs (AMD EPYC).", "Together these used 2.8 vCPU-hours."]}}